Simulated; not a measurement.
{"formula": "Y4TeSe3", "space_group": "P6_3/mmc", "property": "band gap", "method": {"name": "HSE06, without phonons or spin–orbit coupling, but for the values that name the coupling", "program": "dft", "known_error": "In our tests HSE06 closed several narrow gaps, of up to 0.3 eV, and an optical one of 0.75 eV. A zero can also be false where the real crystal has a lower symmetry."}, "notes": ["The calculation keeps the crystal's symmetry, so it could miss a gap that needs orbitals or charges to order, or atoms to pair."], "values": {"band_gap_eV": 0.0, "band_gap_with_spin_orbit_eV": 0.0}, "structure": {"cell": {"a": 4.087, "c": 27.548}, "sites": [["Y", "4e", 0, 0, 0.1767], ["Y", "4f", "1/3", "2/3", 0.0631], ["Te", "2c", "1/3", "2/3", 0.25], ["Se", "2a", 0, 0, 0], ["Se", "4f", "1/3", "2/3", 0.6196]], "relaxed_in": "r²SCAN+rVV10", "starting_structure": "a calculated one from the Alexandria database"}, "ground_state": {"method": "r²SCAN+rVV10", "program": "dft", "energy_above_hull_meV_per_atom": 5, "band_gap_eV": 0.0, "band_gap_with_spin_orbit_eV": 0.0, "magnetic_order": "none"}, "notes_on_the_results": {"notes": ["When HSE06 is made self-consistent with spin–orbit coupling, there is still no gap."]}, "run_times": {"this_property": ["HSE06 single point with band energies (16 atoms, 49 k-points, bands at 9 k-points): 35 s on 16 vCPUs (AMD EPYC).", "r²SCAN+SOC single point with band energies (16 atoms, 128 k-points, with a search for the band edges over many further k-points): 55 s on 16 vCPUs (AMD EPYC).", "HSE06+SOC single point with band energies (16 atoms, 49 k-points, bands at 4 k-points): 8.2 min on 16 vCPUs (AMD EPYC).", "r²SCAN single point, 2 runs (16 atoms): 11 s (36 k-points) and 41 s (288 k-points) on 4 vCPUs (AMD EPYC).", "r²SCAN single point with band energies (16 atoms, 200 k-points, bands at 78 k-points): 20 s on 16 vCPUs (AMD EPYC).", "Together these used 2.7 vCPU-hours."]}}